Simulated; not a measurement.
{"material": "amorphous SiO₂/largely crystalline HfO₂ with an oxide layer of Po", "family": "dipole layers between amorphous silica and largely crystalline hafnia", "design": {"dopant": "Po", "codopant": null, "share": 50}, "added_cations_1e14_per_cm2": {"Po": 7.26}, "method": "Learned potentials made this structure. NEP89 quenched the two films, and PET-MAD relaxed them, and then, with every mass set to 25 u, melted the middle of the stack at 5000 K, held it at 3200 K for 4.5 ps, cooled it to 1400 K in 9 ps and then to 100 K, and relaxed it. r²SCAN at 500 eV (PAW, Γ point, dipole correction) then relaxed it for up to 12 steps, towards 0.12 eV/Å. Atoms tagged 0 stayed where the potentials put them, and those tagged 2 moved as one body. The undoped stacks' and crystalline oxides' values were calculated beforehand in the DFT code, with the same PAW files. A threshold shift is the vacuum step of a blank, which is the same stack with a layer of HfO₂, less this stack's.", "check_against_measurements": "This method missed its check: for six elements, differences between mean shifts were 0.32 V off, where 0.25 was allowed and predicting no change gives 0.44. That supports a large change's direction, and not its size. The other quantities are unchecked. No measured shift was compared for Po.", "limits": "There is no silicon channel, gate metal or fixed charge, and the layer was put at the interface by hand. The potentials have no explicit long-range electrostatics. PET-MAD's energies favour large dipoles more than r²SCAN's do, so it probably exaggerates differences between layers. The slab's free faces can set its gap. The melt's height is fixed by an assumed volume for each oxide, which the added thickness mostly repeats.", "note": "This is one small glass. Its step scatters from glass to glass by 0.6 to 1.2 V, depending on the layer, so only the mean of many is a prediction. A state's shares are as the DFT code divides it among the atoms, and another division would give other shares.", "zero_of_the_shifts": "The blank only adds HfO₂ to HfO₂, which should shift nothing, yet its vacuum step lies 0.26 ± 0.05 V from that of the stack with no layer, for an unknown cause. So the zero of these shifts is unsure by about that much, and those from the blank were mostly more negative than the measured ones.", "threshold_shift_of_all_cells_V": {"mean": -0.785, "standard_error": 0.059, "cells": 126, "mean_from_the_stack_with_no_layer": -0.517}, "r2SCAN": {"vacuum_step_hafnia_less_silica_eV": -1.122, "slab_gap_eV": 3.175, "highest_filled_state_shares": {"Si": 0.0, "O": 0.94, "Hf": 0.05, "Po": 0.01}, "lowest_empty_state_shares": {"Si": 0.04, "O": 0.45, "Hf": 0.02, "Po": 0.49}, "threshold_shift_V": -0.73, "largest_force_left_eV_per_angstrom": 0.211, "dopants": {"Po": {"effective_coordination_number": 3.88, "oxygen_bond_angstrom": 2.086, "share_of_its_oxygens_on_Si": 0.43, "share_of_its_oxygens_on_Hf": 0.57}}, "Si_O_Si_bridges": 40, "oxygens_on_one_Si": 16, "O_O_bonds": 0}, "structure_from_the_learned_potentials": {"cell_angstrom": [10.5, 10.5, 30.0], "elements": "Si Si Si O O O O O Si O O O O O O O O O Si O Si O O O Si O O O O O Si O Si O O Si Si O Si Si Si O O O Si O O O Si O O Si O Si Si O O O O O O O O Si O O O Si Si O Si Si Hf O O Hf Hf O Hf O O O O O O Hf O Hf O Hf Hf O O Hf Hf O O O O Hf O O Hf O O O O Hf Hf Hf O Hf O O O O O Hf O O O O O Hf O Hf Hf O Hf O O O Hf O Hf O O O O O Hf O O O O Po Po O Po O Po O O Po O Po O O O O Po O O O O O Po O", "tags": "101000110010010110110100101010110101100011110110011011010001100101011000122122212221121222221212122211121121112211112121112121221111222221211121111111111111111111111111", "positions_angstrom": [[6.745, 10.161, 11.417], [5.356, 6.507, 6.09], [5.613, 1.448, 9.37], [4.18, 5.397, 5.929], [1.628, 4.806, 5.857], [1.114, 8.47, 8.024], [4.996, 2.172, 10.697], [6.928, 3.7, 11.65], [8.049, 5.33, 6.302], [6.78, 2.412, 8.755], [0.079, 1.023, 15.329], [6.089, 2.103, 6.238], [2.906, 4.525, 8.153], [1.064, 1.427, 12.98], [0.042, 10.028, 6.225], [9.121, 2.244, 13.465], [6.939, 1.137, 12.122], [6.75, 5.894, 5.496], [3.466, 5.496, 9.299], [8.105, 9.26, 11.423], [1.043, 8.726, 6.432], [5.552, 7.808, 10.016], [2.514, 9.02, 5.872], [9.442, 9.755, 8.558], [0.472, 1.84, 9.713], [4.476, 9.098, 7.776], [3.648, 8.188, 13.571], [7.927, 3.803, 6.81], [2.661, 0.548, 16.491], [8.487, 1.21, 7.007], [1.744, 4.141, 11.217], [1.737, 1.037, 10.401], [0.017, 8.71, 9.182], [8.854, 5.303, 13.082], [3.513, 2.834, 6.216], [2.252, 1.325, 11.908], [10.191, 1.048, 13.755], [0.571, 7.324, 5.771], [4.574, 1.642, 6.589], [4.758, 7.742, 8.61], [5.947, 2.419, 11.997], [9.554, 1.68, 10.469], [6.241, 0.034, 9.891], [9.243, 9.558, 17.367], [0.358, 5.767, 6.21], [0.889, 3.422, 10.027], [0.676, 4.908, 12.189], [5.62, 6.753, 7.672], [9.351, 6.058, 8.736], [2.609, 5.345, 10.639], [8.749, 5.023, 9.841], [4.083, 9.208, 6.195], [5.011, 5.056, 9.675], [10.291, 6.066, 13.046], [9.804, 0.37, 7.429], [9.722, 7.373, 9.538], [4.896, 7.964, 5.471], [0.142, 5.61, 7.831], [4.504, 1.344, 8.194], [6.833, 6.738, 17.192], [5.024, 5.904, 12.367], [0.369, 1.413, 8.134], [4.37, 0.25, 5.771], [4.305, 9.642, 13.285], [9.456, 5.36, 5.475], [6.542, 9.699, 17.162], [3.315, 7.041, 8.776], [9.666, 9.045, 11.92], [7.944, 0.035, 17.34], [8.207, 6.273, 7.622], [3.06, 4.377, 6.53], [7.349, 2.369, 7.218], [6.043, 8.012, 18.41], [9.87, 5.256, 24.473], [6.374, 8.063, 24.528], [7.88, 9.938, 20.44], [1.124, 9.214, 24.097], [9.872, 0.006, 24.474], [8.121, 3.963, 24.102], [4.329, 3.582, 19.48], [1.122, 7.744, 22.707], [1.12, 5.219, 22.515], [2.871, 5.256, 24.469], [10.089, 1.247, 20.767], [0.648, 6.304, 14.382], [2.872, 1.38, 22.999], [2.95, 9.001, 20.286], [8.124, 9.213, 24.102], [6.369, 2.813, 24.529], [6.371, 1.377, 23.004], [1.122, 3.964, 24.097], [8.12, 2.492, 22.715], [6.672, 3.984, 20.343], [2.873, 6.63, 22.999], [8.15, 5.34, 20.386], [4.63, 10.469, 22.516], [1.245, 3.486, 19.26], [2.873, 8.066, 24.524], [4.627, 5.22, 22.517], [4.622, 3.964, 24.099], [6.081, 7.578, 14.652], [4.637, 6.574, 18.912], [1.139, 10.217, 20.27], [8.123, 7.743, 22.713], [3.48, 4.726, 14.818], [8.926, 5.838, 18.69], [8.121, 5.216, 22.519], [2.83, 7.55, 18.755], [9.796, 7.672, 18.795], [4.573, 6.473, 14.183], [4.625, 7.744, 22.711], [9.87, 1.378, 23.002], [5.588, 9.447, 12.285], [2.749, 1.026, 20.9], [9.834, 10.061, 13.172], [6.448, 6.442, 20.902], [8.121, 10.467, 22.519], [4.566, 0.087, 16.692], [6.371, 5.254, 24.476], [7.869, 0.715, 18.863], [9.667, 3.94, 20.662], [5.965, 9.14, 20.241], [1.12, 10.469, 22.515], [5.94, 2.491, 19.194], [9.875, 8.065, 24.525], [4.417, 10.44, 20.404], [4.626, 9.214, 24.1], [1.12, 2.493, 22.708], [0.967, 5.124, 20.404], [3.347, 0.278, 12.459], [6.272, 1.162, 20.878], [1.138, 6.292, 18.767], [6.373, 6.627, 23.003], [4.623, 2.494, 22.71], [9.871, 6.628, 23.001], [6.372, 0.004, 24.478], [2.873, 0.006, 24.468], [2.551, 7.02, 16.663], [2.87, 2.816, 24.523], [4.687, 10.36, 14.68], [4.811, 5.221, 20.401], [4.768, 0.88, 18.639], [9.872, 2.815, 24.526], [6.906, 3.224, 17.65], [9.979, 7.53, 12.416], [7.698, 6.436, 15.417], [9.993, 2.49, 19.134], [2.843, 6.079, 20.763], [7.264, 3.106, 15.672], [7.918, 8.274, 19.22], [0.828, 10.093, 16.664], [1.15, 8.834, 18.606], [4.188, 8.856, 17.787], [3.606, 2.72, 14.67], [2.651, 2.97, 11.93], [0.953, 5.823, 16.396], [9.957, 6.522, 20.889], [6.212, 5.082, 15.043], [0.733, 0.784, 18.44], [5.2, 2.771, 13.368], [6.333, 6.035, 10.87], [9.853, 9.218, 20.418], [4.877, 2.217, 16.146], [10.137, 7.282, 16.737], [0.257, 9.28, 10.704], [8.044, 1.165, 16.231], [9.04, 3.513, 11.664], [8.712, 4.501, 15.98]]}, "structure_after_r2SCAN": {"cell_angstrom": [10.5, 10.5, 30.0], "elements": "Si Si Si O O O O O Si O O O O O O O O O Si O Si O O O Si O O O O O Si O Si O O Si Si O Si Si Si O O O Si O O O Si O O Si O Si Si O O O O O O O O Si O O O Si Si O Si Si Hf O O Hf Hf O Hf O O O O O O Hf O Hf O Hf Hf O O Hf Hf O O O O Hf O O Hf O O O O Hf Hf Hf O Hf O O O O O Hf O O O O O Hf O Hf Hf O Hf O O O Hf O Hf O O O O O Hf O O O O Po Po O Po O Po O O Po O Po O O O O Po O O O O O Po O", "tags": "101000110010010110110100101010110101100011110110011011010001100101011000122122212221121222221212122211121121112211112121112121221111222221211121111111111111111111111111", "positions_angstrom": [[6.719, 10.201, 11.41], [5.356, 6.507, 6.09], [5.607, 1.455, 9.358], [4.18, 5.397, 5.929], [1.628, 4.806, 5.857], [1.114, 8.47, 8.024], [4.956, 2.19, 10.657], [6.862, 3.75, 11.591], [8.049, 5.33, 6.302], [6.78, 2.412, 8.755], [-0.033, 1.31, 15.24], [6.089, 2.103, 6.238], [2.906, 4.525, 8.153], [1.056, 1.458, 12.934], [0.042, 10.028, 6.225], [9.091, 2.377, 13.32], [6.868, 1.183, 12.12], [6.75, 5.894, 5.496], [3.446, 5.504, 9.302], [8.084, 9.312, 11.422], [1.043, 8.726, 6.432], [5.545, 7.827, 10.017], [2.514, 9.02, 5.872], [9.442, 9.755, 8.558], [0.451, 1.859, 9.695], [4.476, 9.098, 7.776], [3.562, 8.337, 13.562], [7.927, 3.803, 6.81], [2.641, 0.688, 16.239], [8.487, 1.21, 7.007], [1.678, 4.182, 11.15], [1.727, 1.07, 10.364], [0.017, 8.71, 9.182], [8.743, 5.393, 12.916], [3.513, 2.834, 6.216], [2.239, 1.386, 11.859], [10.133, 1.19, 13.662], [0.571, 7.324, 5.771], [4.574, 1.642, 6.589], [4.758, 7.742, 8.61], [5.892, 2.475, 11.955], [9.547, 1.716, 10.46], [6.244, 0.052, 9.878], [9.145, 9.696, 17.151], [0.358, 5.767, 6.21], [0.857, 3.45, 9.953], [0.543, 4.925, 12.058], [5.62, 6.753, 7.672], [9.351, 6.058, 8.736], [2.544, 5.4, 10.618], [8.741, 5.034, 9.824], [4.083, 9.208, 6.195], [4.969, 5.076, 9.746], [10.202, 6.102, 12.955], [9.804, 0.37, 7.429], [9.732, 7.369, 9.544], [4.896, 7.964, 5.471], [0.142, 5.61, 7.831], [4.504, 1.344, 8.194], [6.799, 6.837, 17.253], [4.948, 6.084, 12.442], [0.369, 1.413, 8.134], [4.37, 0.25, 5.771], [4.295, 9.74, 13.229], [9.456, 5.36, 5.475], [6.466, 9.798, 17.054], [3.315, 7.041, 8.776], [9.645, 9.124, 11.914], [7.851, 0.176, 17.12], [8.207, 6.273, 7.622], [3.06, 4.377, 6.53], [7.349, 2.369, 7.218], [5.953, 8.202, 18.399], [9.715, 5.654, 24.182], [6.218, 8.461, 24.237], [7.83, 10.233, 20.219], [0.968, 9.612, 23.806], [9.717, 0.404, 24.183], [7.966, 4.362, 23.811], [4.183, 3.877, 19.16], [0.967, 8.142, 22.416], [0.965, 5.618, 22.224], [2.716, 5.654, 24.178], [9.938, 1.608, 20.483], [0.634, 6.218, 14.247], [2.717, 1.778, 22.708], [2.804, 9.33, 20.12], [7.969, 9.611, 23.811], [6.214, 3.212, 24.238], [6.216, 1.775, 22.713], [0.966, 4.362, 23.806], [7.964, 2.891, 22.424], [6.528, 4.362, 20.034], [2.718, 7.028, 22.708], [8.006, 5.735, 20.07], [4.475, 10.868, 22.225], [1.057, 3.856, 18.932], [2.718, 8.464, 24.233], [4.472, 5.618, 22.226], [4.467, 4.362, 23.808], [5.933, 7.728, 14.784], [4.478, 6.786, 18.637], [1.03, 10.588, 20.015], [7.967, 8.141, 22.422], [3.39, 4.836, 14.798], [9.021, 6.04, 18.417], [7.966, 5.615, 22.228], [2.729, 7.832, 18.62], [9.732, 7.986, 18.514], [4.43, 6.637, 14.277], [4.469, 8.142, 22.42], [9.714, 1.776, 22.71], [5.566, 9.443, 12.24], [2.631, 1.393, 20.592], [9.786, 10.164, 13.16], [6.258, 6.827, 20.542], [7.966, 10.866, 22.228], [4.557, 0.26, 16.543], [6.216, 5.652, 24.185], [7.821, 0.925, 18.605], [9.467, 4.259, 20.402], [5.89, 9.494, 20.066], [0.965, 10.867, 22.224], [5.81, 2.812, 18.925], [9.72, 8.464, 24.234], [4.291, 10.751, 20.149], [4.47, 9.612, 23.808], [0.964, 2.891, 22.417], [0.761, 5.454, 20.137], [3.367, 0.377, 12.392], [6.12, 1.562, 20.592], [1.035, 6.644, 18.55], [6.218, 7.026, 22.712], [4.467, 2.893, 22.418], [9.716, 7.027, 22.71], [6.217, 0.402, 24.187], [2.718, 0.405, 24.176], [2.548, 7.182, 16.459], [2.715, 3.214, 24.232], [4.746, 10.525, 14.558], [4.657, 5.488, 20.136], [4.688, 1.178, 18.398], [9.717, 3.214, 24.235], [6.99, 3.435, 17.459], [9.937, 7.614, 12.426], [7.6, 6.6, 15.454], [9.819, 2.846, 18.862], [2.69, 6.432, 20.478], [7.266, 3.299, 15.489], [7.86, 8.447, 19.152], [0.776, 10.351, 16.473], [1.084, 9.153, 18.365], [4.116, 9.133, 17.738], [3.57, 2.863, 14.611], [2.595, 3.038, 11.883], [0.914, 6.007, 16.288], [9.802, 6.878, 20.618], [6.15, 5.214, 15.029], [0.593, 1.113, 18.161], [5.12, 2.9, 13.288], [6.231, 6.1, 10.955], [9.784, 9.556, 20.156], [4.882, 2.405, 16.022], [10.144, 7.532, 16.467], [0.245, 9.313, 10.698], [7.846, 1.239, 15.943], [8.968, 3.603, 11.531], [8.734, 4.685, 15.792]]}, "run_times": ["melt and quench of 2 cells with the learned potential PET-MAD, 64 runs (168 atoms): 2,073 to 5,626 s each on 4 vCPUs (AMD EPYC, Intel Xeon).", "r²SCAN relaxation, 128 runs (168 atoms): 518 to 2,267 s each on 16 vCPUs (AMD EPYC, Intel Xeon).", "HSE06 single point, 4 runs (168 atoms): 678 to 897 s each on 16 vCPUs (AMD EPYC)."]}